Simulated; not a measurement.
{"material": "amorphous SiO₂/largely crystalline HfO₂ with an oxide layer of 50% Mo and 50% Ta", "family": "dipole layers between amorphous silica and largely crystalline hafnia", "design": {"dopant": "Mo", "codopant": "Ta", "share": 50}, "added_cations_1e14_per_cm2": {"Mo": 3.63, "Ta": 3.63}, "method": "Learned potentials made this structure. NEP89 quenched the two films, and PET-MAD relaxed them, and then, with every mass set to 25 u, melted the middle of the stack at 5000 K, held it at 3200 K for 4.5 ps, cooled it to 1400 K in 9 ps and then to 100 K, and relaxed it. r²SCAN at 500 eV (PAW, Γ point, dipole correction) then relaxed it for up to 12 steps, towards 0.12 eV/Å. Atoms tagged 0 stayed where the potentials put them, and those tagged 2 moved as one body. The undoped stacks' and crystalline oxides' values were calculated beforehand in the DFT code, with the same PAW files. A threshold shift is the vacuum step of a blank, which is the same stack with a layer of HfO₂, less this stack's.", "check_against_measurements": "This method missed its check: for six elements, differences between mean shifts were 0.32 V off, where 0.25 was allowed and predicting no change gives 0.44. That supports a large change's direction, and not its size. The other quantities are unchecked. No measured shift was compared for Mo.", "limits": "There is no silicon channel, gate metal or fixed charge, and the layer was put at the interface by hand. The potentials have no explicit long-range electrostatics. PET-MAD's energies favour large dipoles more than r²SCAN's do, so it probably exaggerates differences between layers. The slab's free faces can set its gap. The melt's height is fixed by an assumed volume for each oxide, which the added thickness mostly repeats.", "note": "This is one small glass. Its step scatters from glass to glass by 0.6 to 1.2 V, depending on the layer, so only the mean of many is a prediction. A state's shares are as the DFT code divides it among the atoms, and another division would give other shares.", "zero_of_the_shifts": "The blank only adds HfO₂ to HfO₂, which should shift nothing, yet its vacuum step lies 0.26 ± 0.05 V from that of the stack with no layer, for an unknown cause. So the zero of these shifts is unsure by about that much, and those from the blank were mostly more negative than the measured ones.", "threshold_shift_of_all_cells_V": {"mean": -0.344, "standard_error": 0.074, "cells": 125, "mean_from_the_stack_with_no_layer": -0.078}, "r2SCAN": {"vacuum_step_hafnia_less_silica_eV": -1.602, "slab_gap_eV": 1.976, "highest_filled_state_shares": {"Si": 0.0, "O": 0.95, "Hf": 0.04, "Mo": 0.0, "Ta": 0.0}, "lowest_empty_state_shares": {"Si": 0.0, "O": 0.36, "Hf": 0.04, "Mo": 0.59, "Ta": 0.0}, "threshold_shift_V": 0.335, "largest_force_left_eV_per_angstrom": 0.351, "dopants": {"Mo": {"effective_coordination_number": 4.61, "oxygen_bond_angstrom": 1.832, "share_of_its_oxygens_on_Si": 0.2, "share_of_its_oxygens_on_Hf": 0.6}, "Ta": {"effective_coordination_number": 4.38, "oxygen_bond_angstrom": 1.907, "share_of_its_oxygens_on_Si": 0.37, "share_of_its_oxygens_on_Hf": 0.53}}, "Si_O_Si_bridges": 42, "oxygens_on_one_Si": 12, "O_O_bonds": 0}, "structure_from_the_learned_potentials": {"cell_angstrom": [10.5, 10.5, 30.0], "elements": "Si O Si O O O O O O Si O O Si O O O Si O O O Si O O O Si O O O O O Si O Si Si Si Si Si Si O O O O O Si Si O O O Si O O Si O Si Si O O Si O Si O O O O Si O O O O O Si O O O O Hf O O O O Hf O O Hf O Hf Hf O O O O O Hf O Hf O Hf O Hf Hf Hf O Hf O Hf O Hf O Hf O O Hf O O Hf O Hf O O O O O O Hf Hf Hf Hf O O O O Hf O O O O O O O O O Hf O O O O Mo O Ta O Ta O O O O O O O Mo O O Mo O Mo O O O O Ta O O O O Ta", "tags": "110101100111101110000000111110101111000111001001001010011001101110010001122221121222121211112112111212122211222112112211121112211222222211112212111111111111111111111111111111", "positions_angstrom": [[8.796, 3.505, 12.558], [7.974, 2.126, 12.662], [9.562, 9.841, 6.345], [0.071, 8.237, 12.075], [8.583, 8.67, 5.736], [10.489, 6.029, 13.227], [1.932, 1.991, 11.735], [3.155, 3.699, 7.9], [9.185, 4.072, 5.64], [4.156, 6.664, 10.67], [2.908, 0.048, 9.883], [0.546, 10.414, 10.93], [7.87, 7.719, 9.485], [2.905, 9.26, 7.632], [4.053, 8.074, 9.826], [6.281, 3.78, 9.889], [2.855, 9.038, 9.243], [1.441, 1.63, 7.335], [7.373, 2.01, 5.819], [2.531, 6.176, 7.35], [7.741, 3.559, 6.271], [5.068, 5.57, 7.629], [2.299, 7.861, 5.409], [6.284, 1.317, 8.091], [2.061, 0.468, 11.217], [1.239, 3.069, 9.598], [9.344, 8.408, 9.744], [5.605, 6.058, 11.076], [8.025, 10.141, 11.996], [8.574, 0.166, 7.361], [7.189, 8.744, 12.071], [7.752, 3.458, 7.926], [2.59, 8.528, 15.232], [6.949, 2.542, 9.024], [6.882, 5.118, 10.652], [7.314, 1.074, 11.661], [7.122, 0.737, 6.834], [2.515, 6.272, 5.732], [0.587, 4.054, 7.355], [3.901, 9.245, 14.678], [5.727, 0.868, 11.996], [3.454, 5.538, 9.744], [2.121, 0.061, 5.431], [1.067, 1.28, 5.766], [9.67, 7.451, 13.167], [4.037, 5.784, 5.255], [10.129, 0.573, 5.432], [1.461, 8.328, 9.744], [3.575, 5.255, 8.184], [0.416, 9.106, 6.856], [10.039, 3.269, 11.548], [7.108, 8.424, 6.435], [7.828, 4.644, 11.893], [5.492, 5.781, 6.069], [1.964, 9.177, 6.306], [6.84, 8.412, 10.524], [7.395, 2.454, 15.278], [1.657, 3.068, 8.072], [7.347, 8.009, 7.995], [1.092, 3.268, 11.178], [7.827, 6.106, 9.734], [6.373, 9.893, 6.276], [3.251, 6.81, 12.015], [1.712, 4.65, 11.76], [0.164, 8.854, 10.583], [0.985, 2.749, 5.057], [1.237, 5.369, 5.184], [7.648, 1.611, 10.16], [6.233, 7.219, 5.803], [6.572, 4.59, 5.743], [0.334, 4.105, 5.754], [5.86, 8.951, 12.963], [9.176, 9.232, 19.231], [2.273, 8.057, 23.122], [0.51, 3.123, 24.937], [4.022, 6.943, 23.409], [5.767, 5.537, 22.923], [1.731, 4.064, 19.074], [7.559, 4.227, 20.946], [7.526, 0.316, 24.874], [7.857, 2.82, 19.488], [4.018, 3.127, 24.936], [0.516, 0.314, 24.88], [4.015, 1.692, 23.411], [0.414, 7.52, 17.383], [0.522, 6.94, 23.416], [9.207, 5.488, 20.865], [7.513, 3.126, 24.933], [9.254, 6.75, 19.31], [4.644, 1.435, 14.46], [0.548, 9.454, 20.996], [3.836, 4.854, 17.718], [9.264, 4.276, 24.51], [7.564, 1.476, 21.086], [5.66, 5.17, 20.761], [2.26, 0.28, 22.926], [9.142, 0.044, 20.785], [5.757, 4.722, 15.58], [3.715, 2.891, 18.667], [2.264, 4.275, 24.511], [2.28, 0.114, 20.815], [5.765, 2.808, 23.116], [9.148, 3.382, 15.971], [4.014, 5.567, 24.877], [0.511, 1.69, 23.408], [4.028, 8.375, 24.937], [5.429, 10.444, 20.809], [7.328, 9.428, 20.907], [5.767, 4.277, 24.505], [7.521, 8.376, 24.935], [5.772, 8.06, 23.114], [6.006, 4.661, 17.544], [6.009, 9.386, 18.761], [9.265, 5.536, 22.93], [7.509, 7.938, 19.42], [4.067, 6.501, 21.286], [9.275, 9.528, 24.506], [9.275, 8.058, 23.122], [2.106, 1.808, 19.599], [0.5, 6.696, 21.215], [7.525, 6.747, 21.226], [0.526, 8.373, 24.943], [5.803, 3.515, 19.285], [2.382, 5.487, 20.817], [0.39, 8.075, 19.472], [7.517, 1.692, 23.404], [5.774, 9.525, 24.506], [7.795, 3.717, 17.579], [3.829, 4.113, 20.491], [5.769, 0.283, 22.923], [7.513, 5.568, 24.882], [7.521, 6.943, 23.41], [4.018, 0.316, 24.879], [2.263, 2.804, 23.125], [9.27, 0.283, 22.919], [2.258, 5.532, 22.927], [9.672, 1.634, 19.417], [0.51, 1.495, 21.363], [4.672, 1.011, 19.005], [1.373, 9.981, 18.613], [0.516, 5.565, 24.887], [2.273, 9.526, 24.511], [4.006, 1.335, 21.382], [9.264, 2.81, 23.117], [7.846, 7.817, 17.29], [10.346, 1.781, 16.587], [1.907, 6.017, 13.06], [1.865, 7.628, 14.092], [1.267, 0.578, 17.063], [6.19, 6.161, 19.018], [2.275, 5.969, 17.381], [0.628, 4.079, 21.377], [1.612, 9.76, 15.754], [5.16, 2.643, 16.995], [3.818, 9.358, 20.724], [7.468, 1.15, 18.148], [1.099, 4.945, 16.55], [9.571, 7.975, 14.714], [5.943, 0.409, 17.718], [2.654, 1.72, 17.141], [8.135, 7.54, 12.643], [5.728, 2.97, 14.902], [8.996, 5.419, 16.14], [0.564, 2.903, 20.016], [2.966, 7.443, 16.397], [5.638, 3.543, 13.323], [2.644, 5.061, 14.213], [9.594, 4.019, 19.423], [9.328, 7.18, 16.427], [5.915, 10.384, 16.118], [9.357, 3.724, 14.058], [2.058, 6.729, 19.183], [2.985, 10.301, 12.402], [4.618, 10.41, 13.318]]}, "structure_after_r2SCAN": {"cell_angstrom": [10.5, 10.5, 30.0], "elements": "Si O Si O O O O O O Si O O Si O O O Si O O O Si O O O Si O O O O O Si O Si Si Si Si Si Si O O O O O Si Si O O O Si O O Si O Si Si O O Si O Si O O O O Si O O O O O Si O O O O Hf O O O O Hf O O Hf O Hf Hf O O O O O Hf O Hf O Hf O Hf Hf Hf O Hf O Hf O Hf O Hf O O Hf O O Hf O Hf O O O O O O Hf Hf Hf Hf O O O O Hf O O O O O O O O O Hf O O O O Mo O Ta O Ta O O O O O O O Mo O O Mo O Mo O O O O Ta O O O O Ta", "tags": "110101100111101110000000111110101111000111001001001010011001101110010001122221121222121211112112111212122211222112112211121112211222222211112212111111111111111111111111111111", "positions_angstrom": [[8.801, 3.451, 12.513], [7.992, 2.074, 12.682], [9.562, 9.841, 6.345], [-0.034, 8.123, 11.922], [8.583, 8.67, 5.736], [10.314, 6.059, 13.233], [1.951, 1.955, 11.744], [3.155, 3.699, 7.9], [9.185, 4.072, 5.64], [4.091, 6.613, 10.714], [2.916, -0.002, 9.929], [0.566, 10.381, 10.993], [7.811, 7.767, 9.498], [2.905, 9.26, 7.632], [3.974, 8.017, 9.861], [6.262, 3.817, 9.855], [2.829, 9.014, 9.241], [1.441, 1.63, 7.335], [7.373, 2.01, 5.819], [2.531, 6.176, 7.35], [7.741, 3.559, 6.271], [5.068, 5.57, 7.629], [2.299, 7.861, 5.409], [6.284, 1.317, 8.091], [2.095, 0.416, 11.278], [1.285, 3.095, 9.614], [9.262, 8.517, 9.688], [5.568, 6.056, 11.104], [7.927, 10.082, 12.037], [8.574, 0.166, 7.361], [7.024, 8.723, 12.046], [7.752, 3.458, 7.926], [2.193, 8.595, 15.216], [6.924, 2.549, 9.032], [6.856, 5.13, 10.664], [7.24, 1.036, 11.732], [7.122, 0.737, 6.834], [2.515, 6.272, 5.732], [0.587, 4.054, 7.355], [3.605, 9.267, 14.856], [5.697, 0.847, 12.212], [3.426, 5.493, 9.754], [2.121, 0.061, 5.431], [1.067, 1.28, 5.766], [9.497, 7.464, 13.02], [4.037, 5.784, 5.255], [10.129, 0.573, 5.432], [1.392, 8.342, 9.659], [3.575, 5.255, 8.184], [0.416, 9.106, 6.856], [10.024, 3.172, 11.493], [7.108, 8.424, 6.435], [7.845, 4.602, 11.858], [5.492, 5.781, 6.069], [1.964, 9.177, 6.306], [6.718, 8.473, 10.472], [7.071, 2.848, 14.994], [1.657, 3.068, 8.072], [7.347, 8.009, 7.995], [1.095, 3.222, 11.197], [7.795, 6.159, 9.784], [6.373, 9.893, 6.276], [3.185, 6.713, 12.068], [1.626, 4.595, 11.897], [0.114, 8.878, 10.507], [0.985, 2.749, 5.057], [1.237, 5.369, 5.184], [7.508, 1.597, 10.221], [6.233, 7.219, 5.803], [6.572, 4.59, 5.743], [0.334, 4.105, 5.754], [5.721, 8.879, 12.998], [8.631, 9.281, 18.867], [1.659, 8.05, 22.781], [-0.104, 3.117, 24.596], [3.408, 6.937, 23.068], [5.154, 5.53, 22.582], [1.228, 4.048, 18.794], [6.978, 4.253, 20.633], [6.912, 0.31, 24.533], [7.293, 2.866, 19.187], [3.404, 3.121, 24.594], [-0.097, 0.308, 24.539], [3.402, 1.686, 23.07], [-0.191, 7.436, 17.105], [-0.092, 6.934, 23.074], [8.563, 5.567, 20.515], [6.9, 3.12, 24.592], [8.596, 6.814, 18.97], [4.288, 1.672, 14.244], [-0.103, 9.434, 20.731], [3.242, 4.738, 17.369], [8.651, 4.27, 24.169], [6.885, 1.464, 20.732], [5.105, 5.275, 20.424], [1.647, 0.274, 22.584], [8.525, 0.008, 20.462], [5.044, 4.732, 15.278], [3.23, 2.861, 18.467], [1.65, 4.269, 24.169], [1.71, 0.046, 20.454], [5.152, 2.801, 22.774], [9.02, 3.686, 15.89], [3.401, 5.561, 24.536], [-0.102, 1.683, 23.067], [3.414, 8.369, 24.596], [4.882, 10.511, 20.385], [6.751, 9.414, 20.556], [5.153, 4.271, 24.163], [6.908, 8.37, 24.594], [5.159, 8.054, 22.773], [5.517, 4.722, 17.217], [5.512, 9.624, 18.334], [8.651, 5.53, 22.588], [6.869, 8.066, 18.964], [3.463, 6.528, 20.942], [8.661, 9.522, 24.165], [8.662, 8.051, 22.781], [1.419, 1.674, 19.043], [-0.101, 6.674, 20.859], [6.853, 6.752, 20.879], [-0.087, 8.366, 24.602], [5.25, 3.651, 18.951], [1.809, 5.448, 20.498], [-0.183, 8.084, 19.162], [6.904, 1.686, 23.063], [5.161, 9.519, 24.164], [7.327, 3.898, 17.351], [3.3, 4.117, 20.246], [5.156, 0.277, 22.582], [6.899, 5.562, 24.541], [6.908, 6.937, 23.068], [3.405, 0.31, 24.538], [1.649, 2.798, 22.784], [8.657, 0.276, 22.578], [1.644, 5.525, 22.586], [9.049, 1.662, 19.24], [0.056, 1.509, 21.02], [4.275, 1.109, 18.711], [0.983, 9.809, 18.465], [-0.098, 5.558, 24.546], [1.66, 9.519, 24.17], [3.338, 1.364, 20.99], [8.65, 2.804, 22.776], [7.259, 8.024, 16.902], [10.06, 1.914, 16.616], [1.732, 6.068, 13.087], [1.638, 7.785, 13.919], [0.946, 0.702, 17.043], [5.601, 6.26, 18.615], [1.636, 5.793, 17.107], [0.11, 4.035, 21.073], [1.213, 9.816, 15.735], [4.894, 2.469, 16.77], [3.298, 9.371, 20.384], [7.082, 1.246, 17.744], [0.24, 4.794, 16.394], [9.318, 8.183, 14.483], [5.528, 0.707, 17.187], [2.41, 1.743, 16.79], [7.97, 7.457, 12.487], [5.43, 3.16, 14.417], [8.286, 5.628, 15.69], [-0.005, 2.894, 19.713], [2.35, 7.363, 16.306], [5.483, 3.678, 12.824], [2.304, 5.263, 14.449], [9.072, 4.05, 19.141], [8.747, 7.337, 16.091], [5.725, 10.562, 15.573], [9.397, 3.697, 14.001], [1.48, 6.637, 18.832], [3.017, 10.258, 12.466], [4.561, 10.375, 13.548]]}, "run_times": ["melt and quench of 2 cells with the learned potential PET-MAD, 64 runs (174 atoms): 3,138 to 5,772 s each on 4 vCPUs (AMD EPYC, Intel Xeon).", "r²SCAN relaxation, 128 runs (174 atoms): 139 to 947 s each on 16 vCPUs (AMD EPYC, Intel Xeon).", "HSE06 single point, 4 runs (174 atoms): 534 to 1,585 s each on 16 vCPUs (AMD EPYC, Intel Xeon)."]}